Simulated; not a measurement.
{"formula": "Hf3Mn2Co", "space_group": "Pmmm", "property": "magnetic moments under pressure", "method": {"name": "r²SCAN, from cells of slightly less and more volume with the shape and atoms relaxed, at 0 K", "program": "dft", "known_error": "In our tests of r²SCAN on three strongly magnetic metals, the net moment's fall with pressure was within 12% of the measured one in two of them, but three times too small in YFe₂, and in 29 crystals whose d ln m/d ln V was 1 or more, another meta-GGA found no magnetic order in half, and typically differed by a factor of two in the rest."}, "notes": ["The values leave out spin–orbit coupling.", "The remaining notes are on the crystal's structure and ground state.", "r²SCAN puts the magnetic metals Cr, Fe and Co too low in energy beside many of their compounds, so one that has been made can seem unstable, most of all where that element is among its competing phases.", "r²SCAN can give a metal moments that are too large, or that the real one lacks, and can choose the wrong order."], "structure": {"cell": {"a": 3.186, "b": 6.399, "c": 9.528}, "sites": [["Hf", "2m", 0, 0.2321, 0], ["Hf", "4u", 0, 0.2459, 0.3331], ["Mn", "2s", 0.5, 0, 0.1731], ["Mn", "2t", 0.5, 0.5, 0.1531], ["Co", "1d", 0.5, 0, 0.5], ["Co", "1h", 0.5, 0.5, 0.5]], "relaxed_in": "r²SCAN", "starting_structure": "a calculated one from the Alexandria database"}, "values": {"log_moment_slope_with_log_volume": 1.74, "hydrostatic_bulk_modulus_GPa": 129}, "ground_state": {"method": "r²SCAN", "program": "dft", "energy_above_hull_meV_per_atom": 96, "magnetic_order": "ferrimagnetic"}, "notes_on_the_results": {"notes": ["With 2% less and more volume (steps of 0.02 in ln V), and the shape and atoms relaxed, in the same magnetic order, the pressure changes by +2.70 and −2.47 GPa, which is a bulk modulus of 129 GPa. Each 1% of volume changes a by 0.31%, b by 0.35% and c by 0.34%.", "The integral of the spin density's size, which is 0.94 μB per atom, changes by −3.55% when squeezed and by +3.43% when stretched, so d ln m/d ln V is 1.74. The net moment changes by −0.093 and +0.109 μB per formula unit.", "The remaining notes are on the crystal's structure and ground state.", "The crystal's relaxation began in space group P4/mmm with 6 atoms in the primitive cell, and didn't keep that symmetry."]}, "run_times": {"this_property": ["r²SCAN relaxation in a fixed cell, 6 runs (12 atoms, 480 k-points, spin-polarised): from 56 s (4 steps) to 3.3 min (5 steps) on 16 vCPUs, summing to 13 min."]}}